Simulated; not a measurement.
{"film": "amorphous In–Zn oxide (In:Zn = 2:1)", "defect": "an oxygen vacancy", "method": "Plane-wave PAW DFT in VASP 6.6.1, with the potentials In_d, Ga_d_GW, Zn, O and H, at 450 eV, in a periodic amorphous cell of about 72 metal atoms, made self-consistent at the one k-point (¼, ¼, ¼). Each run begins with a rough one in PBEsol, which in a charged cell gives a BRMIX warning, as it starts from neutral atoms. Every run is a single point at a structure that r²SCAN relaxed in our DFT code, in a cell that a learned potential had quenched. A defect's structure is a minimum from a search about one site. It needn't be the lowest there, nor its charge the stable one. The cell has one defect for about 100 O, and a uniform background cancels any charge. Its O are matched to the perfect film's by the least movement, which also names any vacant site, and a distance from the defect is from the nearest of that site and its H. r²SCAN and LAK are meta-GGAs, and HSE06 is a screened hybrid. A quadrupole coupling, as NMR sees it, is C_Q = eQV_zz/h, where V_zz is the largest principal value in size of the electric field gradient at the nucleus, with the atoms at rest and no spin. η is that tensor's asymmetry, from 0 to 1, and near 1 the sign of C_Q means little. Q is 2.85783 for ²H, −25.58 for ¹⁷O, 772 for ¹¹⁵In, 107 for ⁷¹Ga and 122 for ⁶⁷Zn, in mb (Pyykkö, Mol. Phys. 116, 1328, 2018), the last good to 8%. The cores are frozen, so their polarisation is left out. The atoms described are any H, any hydroxyl's O, the nearest metal to any H on metal and, where electrons are trapped, the nearby metal or pair of metals whose spheres gain most s electrons in r²SCAN. Beside an H, those must also match the metals that hold the electrons in our DFT code. If that leaves no O or no metal, the most changed one is added, which is that within 4 Å whose 1s level the defect moves most, up or down. In, Ga and Zn count as bonded to O within 2.65, 2.35 and 2.5 Å, and to H within 2.45, 2.2 and 2.25, and H to O within 1.3.", "film's_making": "The film is modelled by 8 cubic, periodic and stoichiometric cells of 168 atoms, with no surface and no hydrogen of their own. A learned potential cooled each from a melt, at 30 K/ps from 1,900 to 700 K, at no pressure. Most compositions were cooled more slowly, but those like this one then tend to crystallise. r²SCAN relaxed the cells to zero pressure, though a cube keeps a shear stress of about 1 GPa, and aged them: it put a vacancy (neutral, and +2) or a proton at each O, or a hydride beside each metal atom, relaxed, undid that and relaxed again, and kept any form that was over 0.04 eV lower with no O–O or metal–metal bond. A wider search can still find lower ones. A sputtered or ALD film isn't made so, and its structure may differ.", "known_errors": "Against PySCF's r²SCAN with all electrons in 11 small molecules, the gradients at In, Ga and Zn were on average 10 to 12% too small with the usual potentials, and 2 to 4% with semicore ones, which free the next s and p shells. With either they were about 4% too small at O, and 3% too large at H. In four cells of amorphous InGaZnO₄, semicore potentials raised In's by 10%, Ga's by 9% and Zn's by 4%. No value here is corrected for that. In five defects' cells with the usual potentials, a cutoff of 600 eV or four k-points moved an element's in r²SCAN by under 1% on average. No larger cell was tried, and no second code has repeated a film.", "lab_check": "Against seven measured couplings of Zn, Ga and O in crystalline oxides and hydroxides, r²SCAN's median miss was 20%, which misses our bar of 15%, LAK's 20% and HSE06's 18%. r²SCAN's were 20 to 26% too small at three Ga, 43% at the one Zn, and up to 17% too large at three O. With semicore potentials, which we tried afterwards, its median miss was 18%. We found none at In or H, or in a film.", "series": "Quadrupole couplings: oxygen vacancies in amorphous In–Zn oxide (In:Zn = 2:1)", "cell": {"name": "cell 7, site 115", "atoms_with_no_defect": "In48 Zn24 O96", "side_Å": 13.01, "film's_density_g/cm³": 6.48}, "charge": "+2", "metals_about_the_vacant_site_in_the_perfect_film": "In2Zn", "atoms_within_4_Å_of_the_defect_or_described_below,_by_their_numbers_in_this_cell,_xyz_in_Å": "the vacant site: 0.00 0.00 0.00; O 73: -1.59 -0.29 0.98; In 30: -0.51 1.35 1.91; Zn 58: 2.10 -1.48 0.22; O 124: -0.15 -1.09 -2.54; In 36: -2.62 -0.67 -0.80; In 45: -0.84 -1.83 2.20; O 80: 1.18 -2.30 1.75; In 46: -0.31 0.90 -2.99; O 93: -1.32 2.84 0.73; O 137: 0.18 -0.15 3.22; O 112: 3.00 -0.12 1.38; O 111: -2.44 0.98 -2.03; O 87: -0.46 2.71 -1.91; Zn 51: -2.19 2.57 -0.90; O 105: 3.02 -1.00 -1.45; O 102: 1.39 2.38 2.21; O 157: 1.73 1.35 -2.80; In 15: 1.37 3.17 -1.15; O 89: 1.84 -3.21 -0.79; In 21: 1.76 -2.12 -2.69; Zn 59: 3.17 1.83 1.32; O 72: 3.16 2.21 -0.59; O 100: -2.62 -2.52 -1.61", "about_this_form": ["The perfect film here is a lower form of the cell, to which the search for this defect led."], "nuclei": [{"nucleus": "¹⁷O of atom 73", "is": "the most changed O within 4 Å", "neighbours_(and_how_many_O_each_metal_has)": "In at 2.10 Å (4 O), In at 2.11 Å (5 O), In at 2.17 Å (5 O)", "from_the_defect_Å": 1.89, "in_the_perfect_film": "In at 2.13 Å (5 O), In at 2.14 Å (5 O), In at 2.14 Å (5 O), In at 2.38 Å (6 O)", "moved_from_there_Å": 0.86, "in_the_perfect_film_in_r²SCAN": {"C_Q_MHz": 1.41, "η": 0.91}, "C_Q_MHz": {"r²SCAN": 3.66, "LAK": 3.22, "HSE06": 4.01}, "η": {"r²SCAN": 0.64, "LAK": 0.66, "HSE06": 0.62}}, {"nucleus": "¹¹⁵In of atom 30", "is": "the most changed metal within 4 Å", "neighbours": "O at 2.06, 2.10, 2.11, 2.17 and 2.19 Å; nearest metal Zn at 3.17 Å", "from_the_defect_Å": 2.39, "in_the_perfect_film": "O at 2.09, 2.14, 2.18, 2.20, 2.24 and 2.38 Å; nearest metal Zn at 3.15 Å", "moved_from_there_Å": 0.23, "in_the_perfect_film_in_r²SCAN": {"C_Q_MHz": 217, "η": 0.62}, "C_Q_MHz": {"r²SCAN": -247, "LAK": -244, "HSE06": -263}, "η": {"r²SCAN": 0.93, "LAK": 0.92, "HSE06": 0.94}}], "other_atoms_within_4_Å": {"columns": "the atom (and its neighbours), its distance from the defect in Å, C_Q in MHz in the perfect film in r²SCAN, the same here in r²SCAN, LAK and HSE06, and η here in r²SCAN", "rows": ["Zn 58 (4 O) 2.58 20.4 57.1 58.2 57.0 0.12", "O 124 (In3) 2.77 4.86 3.06 2.64 3.37 0.23", "In 36 (4 O, was 5 O) 2.83 103 -226 -222 -241 0.47", "In 45 (5 O) 2.98 116 149 148 155 0.63", "O 80 (In2Zn2, was In3) 3.12 3.83 2.40 2.23 2.53 0.43", "In 46 (5 O) 3.14 302 258 255 272 0.37", "O 93 (In2Zn) 3.21 5.14 4.35 4.01 4.55 0.36", "O 137 (In3Zn) 3.23 1.58 1.99 1.92 2.05 0.65", "O 112 (In2Zn2) 3.31 1.65 2.49 2.36 2.58 0.10", "O 111 (In3Zn) 3.32 -2.86 -2.38 -2.23 -2.55 0.93", "O 87 (In3Zn) 3.35 -3.31 3.49 3.38 3.61 0.92", "Zn 51 (4 O) 3.49 24.9 24.2 24.9 24.9 0.54", "O 105 (In2Zn2) 3.50 2.33 2.25 2.14 2.32 0.16", "O 102 (InZn3) 3.53 -1.13 -1.24 -1.28 -1.25 0.29", "O 157 (In3Zn) 3.55 3.05 -3.36 -3.15 -3.49 0.93", "In 15 (5 O) 3.64 -224 -229 -228 -243 0.61", "O 89 (In2Zn2) 3.78 2.00 2.21 2.07 2.35 0.58", "In 21 (5 O, was 6 O) 3.85 -176 -229 -227 -242 0.68", "Zn 59 (4 O) 3.90 -11.7 15.3 15.5 -15.6 0.96", "O 72 (InZn3) 3.90 -3.33 -3.17 -3.09 -3.24 0.70", "O 100 (In3) 3.97 5.07 4.53 4.09 4.84 0.71"]}, "run_times": ["r²SCAN ground state, with core levels and field gradients, in VASP, 2 runs (167 to 168 atoms): 723 to 1,074 s each on 16 vCPUs (AMD EPYC, Intel Xeon).", "LAK ground state, with core levels and field gradients, in VASP (167 atoms): 627 s on 16 vCPUs (AMD EPYC).", "HSE06 ground state, with core levels and field gradients, in VASP (167 atoms): 1,824 s on 16 vCPUs (Intel Xeon)."]}